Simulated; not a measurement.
{"formula": "La2IrGa2", "space_group": "C2/m", "property": "plasma frequency and Fermi velocity", "method": {"name": "r²SCAN", "program": "The DFT code and BoltzTraP2 26.3.1", "known_error": "In our tests on 28 metals, its plasma frequencies missed the measured ones by 13% in the median and were mostly too high, most of all in the magnets Fe and FeSn, at 1.7 and 2.6 times the measured."}, "notes": ["BoltzTraP2 interpolated the bands from 2017 irreducible k-points. The sums over the Fermi surface are at 300 K, without spin–orbit coupling. The plasma frequency is Drude's, unscreened. All electrons are taken to have one mean free path λ, which isn't calculated. Correlations that make electrons heavier are left out."], "values": {"plasma_frequency_eV": 2.97, "rms_fermi_velocity_1e5_m_per_s": 3.36, "resistivity_times_mean_free_path_1e-16_ohm_m2": 20.3, "lowest_plasma_frequency_eV": 2.05, "highest_plasma_frequency_eV": 4.05, "resistivity_times_mean_free_path_along_best_axis_1e-16_ohm_m2": 11.8, "resistivity_times_mean_free_path_along_worst_axis_1e-16_ohm_m2": 37.3}, "structure": {"cell": {"a": 11.802, "b": 3.986, "c": 11.946, "beta": 117.57}, "sites": [["La", "4i", 0.093, 0, 0.3823], ["La", "4i", 0.2804, 0, 0.8591], ["Ir", "4i", 0.4304, 0, 0.1966], ["Ga", "4i", 0.0297, 0, 0.9128], ["Ga", "4i", 0.38, 0, 0.3882]], "relaxed_in": "r²SCAN", "starting_structure": "a calculated one from the Alexandria database"}, "ground_state": {"method": "r²SCAN", "program": "dft", "energy_above_hull_meV_per_atom": 52, "magnetic_order": "none"}, "notes_on_the_results": {"notes": ["The plasma frequency is 4.05 eV along b, 2.42 at 5° from [10−1] and 2.05 at 4° from [101], with a root mean square of 2.97. On their own k-mesh, these sums have 0.75 states per eV and atom at the Fermi level.", "The resistivity times λ is 11.8 × 10⁻¹⁶ Ω m² along b, 27.6 at 8° from [10−1] and 37.3 at 7° from [101], with a harmonic mean of 20.3."]}, "run_times": {"this_property": ["r²SCAN single point with band energies, 8 runs (10 atoms, 200 k-points): from 17 s (bands at 96 k-points) to 52 s (bands at 320 k-points) on 16 vCPUs, summing to 3.8 min.", "BoltzTraP2, band interpolation and Boltzmann transport, 4 runs (10 atoms): from 4 s (7 bands, 263 irreducible k-points) to 26 s (7 bands, 2,017 irreducible k-points) on 4 vCPUs (AMD EPYC), summing to 43 s.", "Together these used 64 vCPU-minutes."]}}